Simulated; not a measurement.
{"formula": "BaBiSbO6", "space_group": "P-31c", "property": "point defect", "of": {"defect": "Bi vacancy"}, "method": {"name": "r²SCAN supercell at one k-point, searched from several starting structures in PBEsol, corrected for its size, and set against HSE06's band edges", "program": "VASP 6.6.1, with our DFT code for the band edges and the permittivity, and pydefect 0.10.1 for the correction"}, "notes": ["Charges from +3 to −5 were calculated, in a supercell of 54 atoms whose images lie 9.5 Å apart. There, at one mean-value k-point, away from Γ, VASP relaxed 67 defect structures with PBEsol, and then, with r²SCAN, the best at each charge that the defect held. A relaxation stops, often at its first step in the second functional, once it is predicted to gain under 4 meV more in the first or 8 meV in the second, and that gain is counted. One that runs out of steps may have up to 50 meV left. The size correction (after Kumagai and Oba) uses a static permittivity of 8.1 to 11.6 by axis.", "Each charge's spin was chosen at a k-point that splits degenerate levels, and in PBEsol unless another came close there, so a higher one may be the true one. Only the nearest neighbours are listed, so longer bonds may be left out.", "The remaining notes are on the crystal's structure and ground state.", "The gap in r²SCAN is typically 20 to 30% too narrow, by our tests."], "caution": "Some of these results are doubtful; see the notes after them.", "values": {"stable_charges": null, "transition_levels": null, "formation_energy_with_fermi_level_at_valence_band_top_eV": null, "formation_energy_with_fermi_level_in_mid_gap_eV": null}, "structure": {"cell": {"a": 5.469, "c": 11.574}, "sites": [["Ba", "2b", 0, 0, 0], ["Bi", "2c", "1/3", "2/3", 0.25], ["Sb", "2d", "2/3", "1/3", 0.25], ["O", "12i", 0.0149, 0.39, 0.6507]], "relaxed_in": "r²SCAN", "starting_structure": "a calculated one from the Alexandria database"}, "ground_state": {"method": "r²SCAN", "program": "our DFT code", "energy_above_hull_meV_per_atom": 3, "magnetic_order": "none"}, "notes_on_the_results": {"notes": ["The band edges are HSE06's, by our DFT code, 3.4 eV apart. Aligned by the mean electrostatic potential, HSE06's valence-band top lies 0.77 eV below r²SCAN's, and its conduction-band bottom 0.26 eV above r²SCAN's, whose gap is 2.32 eV with the supercell's settings. These values leave out spin–orbit coupling, which widens the ground state's gap by 0.03 eV. Unless it is said below, a deep level stays put while those edges move, so its depth changes by that edge's shift.", "The defect's levels aren't settled, since at a charge of +1 a run didn't finish or didn't settle.", "The study goes on without counting those runs of the defect, so none of the numbers below is settled. As the Fermi level rises through the gap, the defect's charge goes from +3 to +2, then 0, then −1, then −2. (+3/+2) lies 0.58 eV above the valence-band top and 2.77 eV below the conduction-band bottom. (+2/0) lies 1.50 eV above the valence-band top and 1.86 eV below the conduction-band bottom. It takes more than one electron at once, but there the charge +1 lies 0.03 eV higher, so near that a negative U isn't shown. (0/−1) lies 2.30 eV above the valence-band top and 1.06 eV below the conduction-band bottom. (−1/−2) lies 3.03 eV above the valence-band top and 0.32 eV below the conduction-band bottom.", "At a charge of −2, with one unpaired electron and 93% of the atoms' spin on two O, one O atom nearby moves 1.1 Å, and then has 1 O at 1.34 Å, while 7 other O atoms move 0.6 to 1.0 Å. At a charge of −1, one O atom nearby moves 2.0 Å, into the empty site, and then has 2 O at 1.44 to 1.50 Å. At a charge of 0, with one unpaired electron and 77% of the atoms' spin on three O, one O atom nearby moves 1.9 Å, into the empty site, and then has 2 O at 1.38 to 1.46 Å. At a charge of +2, with one unpaired electron and 95% of the atoms' spin on three O, one O atom nearby moves 1.8 Å, and then has 2 O at 1.41 to 1.50 Å, while one other O atom moves 1.2 Å towards the site, and 5 atoms have between them formed 3 O–O bonds of 1.41 to 1.50 Å. At a charge of +3, with two unpaired electrons and 76% of the atoms' spin on three O, one O atom nearby moves 1.6 Å, and then has 2 O at 1.37 to 1.45 Å, while one other O atom moves 1.5 Å towards the site, and 5 atoms have between them formed 3 O–O bonds of 1.37 to 1.45 Å.", "Formation energy, not settled: 5.77 eV with the Fermi level in mid-gap (2.19 eV at the valence-band top and 4.38 eV at the conduction-band bottom), with a chemical potential, counted from the element at 0 K, of −3.03 eV for Bi, in equilibrium with solid BaBi₂O₆ (structure by analogy), solid Bi₄O₇ from the Materials Project and solid Ba₂Bi₂O₇ (structure by analogy). By these energies the crystal can't form from O₂ at 1000 K and 1 bar (−1.10 eV for O), so, of the growths that its competing phases allow, the one that needs the least of that gas is taken, whether or not it is the best. These energies put the crystal 3 meV per atom above its competing phases of other formulas, which is within the functional's error, so it is taken as level with them, which narrows the chemical potentials' range or fixes them.", "At a charge of +2 the defect can capture an electron from the conduction-band bottom, which frees 1.83 eV. Its luminescence isn't settled, since its levels aren't, so these numbers are only for information. The atoms then rearrange, by 18.7 amu^½ Å in mass-weighted distance, and give 1.10 eV to phonons, so the emission peaks at 0.73 eV. Of that relaxation, 0.32 eV is the correction for the cell's size, mostly for the ions' polarisation beyond it. The motion and its forces are only those within the cell. An atom moves by 1.5 Å or more, so that distance is too long if a like site lies nearer. By the forces that set off that motion, the phonons' mean energy is 55 meV, and so the Huang–Rhys factor is 20. That makes the band 0.58 eV wide at half its height in the cold, and 0.65 eV at 300 K. The two states' parabolas cross 0.12 eV up, which is the classical barrier to capture without light. Any error in HSE06's gap passes into these energies. This capture is at the level (+2/+1), 1.53 eV above the valence-band top and 1.83 eV below the conduction-band bottom. That isn't among the levels above, since the state at a charge of +1 misses being stable by 0.03 eV where it comes nearest. In that state, one O atom nearby moves 2.6 Å, into the empty site, and then has 3 O at 1.42 to 1.54 Å.", "At a charge of +1 at least one starting structure didn't settle, or rearranged the whole cell, and is left out. At a charge of −3 or above, the vacancy's holes can bond the anions around it in many ways. So further starting structures brought those anions together, or moved one towards the empty site. The most promising new structures, if any, were also relaxed in r²SCAN, and count where it finds them clearly lower. A still lower one isn't ruled out. Not every starting structure settled in the search for a distortion that traps a hole at a charge of −3, so a lower state at a charge of −2 may have been missed.", "These further numbers aren't settled. At a charge of −2 the search for a trapped hole found one that is bound by 3.10 eV, but its level reached the gap's other edge, where this method can't follow it."], "on_the_method": {"known_error": "This sort of defect wasn't checked systematically, but donors' levels deeper than 0.1 eV were 0.4 eV from measured ones on average, and anion vacancies' 0.6 eV; formation energies were 0.5 eV off for Schottky and Frenkel pairs, nearly all in halides, and a like calculation of neutral oxygen vacancies was 0.8 eV off."}}, "run_times": {"this_property": ["Our DFT code, r²SCAN single point (18 atoms, 48 k-points): 9 s on 4 vCPUs (AMD EPYC).", "Our DFT code, HSE06 single point with band energies (18 atoms, 48 k-points, bands at 1 k-point): 61 s on 16 vCPUs (AMD EPYC).", "Our DFT code, r²SCAN single point with band energies (18 atoms, 75 k-points, bands at 4 k-points): 12 s on 4 vCPUs (AMD EPYC).", "Our DFT code, r²SCAN DFPT Γ-point phonons, permittivity and Born charges with their ground state (18 atoms, 75 k-points, further k-points of its own for the field's response): 55 s on 16 vCPUs (AMD EPYC).", "pydefect, finite-size charge corrections, 86 runs: 1 to 4 s each on 4 vCPUs, summing to 3.3 min.", "Its runs, timed or not, include those on the perfect crystal, and any on an element, but not those behind its hull of competing phases."]}}